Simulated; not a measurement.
{"formula": "Li2O2", "space_group": "P-62m", "property": "point defect", "of": {"defect": "C on O's site", "site": ["O", "4h", "1/3", "2/3", 0.1917]}, "method": {"name": "r²SCAN supercell at one k-point, searched from several starting structures in PBEsol, corrected for its size, and set against HSE06's band edges", "program": "VASP 6.6.1, with our DFT code for the band edges and the permittivity, and pydefect 0.10.1 for the correction", "known_error": "Twenty-four acceptors' levels were 0.26 eV from measured ones on average, and mostly too deep, and localised holes were up to 0.8 eV too deep; formation energies were 0.5 eV off for Schottky and Frenkel pairs, nearly all in halides, and a like calculation of neutral oxygen vacancies was 0.8 eV off."}, "notes": ["Charges from 0 to −2 were calculated, in a supercell of 96 atoms whose images lie 9.5 Å apart. There, at one mean-value k-point, away from Γ, VASP relaxed eleven defect structures with PBEsol, and then, with r²SCAN, the best at each charge that the defect held. A relaxation stops, often at its first step in the second functional, once it is predicted to gain under 4 meV more in the first or 8 meV in the second, and that gain is counted. One that runs out of steps may have up to 50 meV left. The size correction (after Kumagai and Oba) uses a static permittivity of 6.8 to 11.5 by axis. Of two sites it is on the one that is lowest at a charge of −2, by 0.58 eV in PBEsol. Its other charges were started only there, and on another site its levels may differ.", "The remaining notes are on the crystal's structure and ground state.", "The gap in r²SCAN is typically 20 to 30% too narrow, by our tests."], "caution": "Some of these results are doubtful; see the notes after them.", "structure": {"cell": {"a": 5.306, "c": 3.953}, "sites": [["Li", "3f", 0.311, 0, 0], ["Li", "3g", 0.6449, 0, 0.5], ["O", "2e", 0, 0, 0.3097], ["O", "4h", "1/3", "2/3", 0.1917]], "relaxed_in": "r²SCAN", "starting_structure": "a guess, made by putting other elements into another crystal's structure, and relaxing or resizing it with learned potentials"}, "values": {"host_band_gap_eV": 4.23, "stable_charges": [0, -1, -2], "further_charges_may_be_stable": true, "transition_levels": [{"charges": "0/-1", "above_valence_band_eV": null, "below_conduction_band_eV": null}, {"charges": "-1/-2", "above_valence_band_eV": 2.26, "below_conduction_band_eV": 1.97, "kind": "hole localised at the defect"}], "formation_energy_with_fermi_level_at_valence_band_top_eV": {"0": 6.38, "-1": 7.7, "-2": 9.95}, "formation_energy_with_fermi_level_in_mid_gap_eV": 5.58, "growth_for_these_energies": {"chemical_potentials_from_elements_at_0_K_eV": {"C": -5.98, "O": -0.11}, "in_equilibrium_with": ["solid Li₂O from the Materials Project", "solid Li₂CO₃ from the Materials Project"]}, "unpaired_electrons": {"0": 0, "-1": 1, "-2": 0}}, "ground_state": {"method": "r²SCAN", "program": "our DFT code", "energy_above_hull_meV_per_atom": 14, "magnetic_order": "none"}, "notes_on_the_results": {"notes": ["Aligned by the mean electrostatic potential, HSE06's valence-band top lies 0.90 eV below r²SCAN's, and its conduction-band bottom 0.75 eV above r²SCAN's, whose gap is 2.58 eV with the supercell's settings. Unless it is said below, a deep level stays put while those edges move, so its depth changes by that edge's shift.", "The level (0/−1) isn't settled, since if the localised hole comes out too deep, it comes out too near the valence band. The crossing (0/−2) doesn't depend on that, and lies 1.79 eV above the valence-band top. At the level (−1/−2) the hole is localised on and around one C (one with 2 O neighbours). Its energy is taken from the orbital that it empties, in the distorted cell with that orbital filled, since r²SCAN would spread it out, and moves with the valence-band top from r²SCAN to HSE06. In our tests holes that spread this far over their neighbours came out 0.2 to 0.3 eV too deep in a cell of the usual size.", "At a charge of −2, it has 2 O at 1.29 to 1.34 Å, where O had 1 O at 1.52 Å, and lies 0.3 Å off the site, and one O atom has moved 1.6 Å towards the defect's site. At a charge of 0, it has 2 O at 1.31 Å, where O had 1 O at 1.52 Å, and lies 0.5 Å off the site, and one O atom has moved 1.6 Å towards the defect's site. At a charge of −1 the defect has the localised hole. 36% of its orbital is on one C, with 42% in all on two O nearby. The C's 2 bonds to O, of 1.29 to 1.34 Å, shorten by between 0.02 and 0.08 Å. The angle between those two bonds opens from 114° to 129°.", "By these energies the crystal can't form from O₂ at 1000 K and 1 bar (−1.10 eV for O), so the growth that needs the least of that gas is taken, whether or not it is the best.", "The following capture's numbers are only for information, and aren't settled, since the carrier is loosely trapped, and in GaN such a one's emission came out 0.8 eV too low. At a charge of −1 the defect can capture an electron from the conduction-band bottom, which frees 1.97 eV. The atoms then move, by 3.7 amu^½ Å in mass-weighted distance, and give 1.26 eV to phonons, so the emission peaks at 0.71 eV. Of that relaxation, 0.44 eV is the correction for the cell's size, mostly for the ions' polarisation beyond it. The motion and its forces are only those within the cell. By the forces that set off that motion, the phonons' mean energy is 116 meV, and so the Huang–Rhys factor is 11. That makes the band 0.90 eV wide at half its height in the cold, and 0.91 eV at 300 K. The two states' parabolas cross 0.10 eV up, which is the classical barrier to capture without light. Any error in HSE06's gap passes into these energies.", "No run was made at a positive charge, since the search stops where PBEsol shows no level of the defect's own for more holes, so such a state isn't ruled out.", "By this method a hole also traps itself in the perfect crystal, by 0.84 eV, so no more than the rest of its depth binds it to the defect.", "These numbers aren't settled, and are only for information. Counted from the valence-band top, the runs put the level (0/−1) at 1.31 eV.", "Only the nearest neighbours are listed, so longer bonds may be left out. HSE06 often makes so wide a gap too narrow, by a few tenths of an eV or, in the widest, by over 2 eV, so levels may lie further from one edge or both than is given, and one just inside the true gap may be missed. The edges' error also passes into the formation energies of charged states, and of those with a shallow or localised carrier.", "The remaining notes are on the crystal's structure and ground state.", "The crystal lies 14 meV per atom above another structure of this formula, one from the Materials Project in space group P6_3/mmc."]}, "run_times": {"this_property": ["Our DFT code, r²SCAN single point (12 atoms, 150 k-points): 6 s on 4 vCPUs (AMD EPYC).", "Our DFT code, HSE06 single point (12 atoms, 150 k-points): 11 s on 16 vCPUs (AMD EPYC).", "Our DFT code, r²SCAN single point with band energies (12 atoms, 288 k-points, bands at 4 k-points): 7 s on 4 vCPUs (AMD EPYC).", "Our DFT code, r²SCAN DFPT Γ-point phonons, permittivity and Born charges with their ground state (12 atoms, 150 k-points, further k-points of its own for the field's response): 25 s on 16 vCPUs (AMD EPYC).", "pydefect, finite-size charge corrections, 22 runs: 2 to 6 s each on 4 vCPUs (Intel Xeon), summing to 52 s.", "Its runs, timed or not, include those on the perfect crystal, and any on an element, but not those behind its hull of competing phases."]}}